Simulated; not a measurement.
{"formula": "Ta2NiPd9", "space_group": "P4/mmm", "property": "altermagnetism and spin splitting", "method": {"name": "r²SCAN", "program": "dft", "known_error": "Its classing of a given order agreed with a second analysis for all 137 antiferromagnets in our tests, so it is as sure as the calculated order and structure."}, "notes": ["In the calculated order, spins are opposed in half of the Ni–Ni pairs at 3.91 Å and in all at 5.53 Å. The real crystal's pattern can be another.", "The values leave out spin–orbit coupling.", "The remaining notes are on the crystal's structure and ground state.", "r²SCAN can give a metal moments that are too large, or that the real one lacks, and can choose the wrong order."], "values": {"is_altermagnet": false, "largest_spin_moment_within_a_sphere_μB": 1.17}, "structure": {"cell": {"a": 3.91, "c": 11.692}, "sites": [["Ta", "2g", 0, 0, 0.3225], ["Ni", "1a", 0, 0, 0], ["Pd", "1c", 0.5, 0.5, 0], ["Pd", "2e", 0, 0.5, 0.5], ["Pd", "2h", 0.5, 0.5, 0.3353], ["Pd", "4i", 0, 0.5, 0.168]], "relaxed_in": "r²SCAN", "starting_structure": "a calculated one from the Alexandria database"}, "ground_state": {"method": "r²SCAN", "program": "dft", "energy_above_hull_meV_per_atom": 41, "magnetic_order": "antiferromagnetic"}, "notes_on_the_results": {"notes": ["It isn't an altermagnet, since a translation takes one spin's atoms to the other's, which makes the two spins' bands the same at every k-point. None of the orders that were searched is one."]}}